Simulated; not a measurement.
{"material": "amorphous Si₆₆Al₁₂P₁₂Y₁₀ oxide", "family": "silicate glasses and oxynitrides", "design": {"base": "Si", "second": "Al", "second_percent": 12, "third": "Y", "third_percent": 10, "fourth": "P", "fourth_percent": 12, "nitrogen": 0}, "nominal_atomic_percent": {"Al": 4.07, "O": 66.1, "P": 4.07, "Si": 22.37, "Y": 3.39}, "method": "One cell of this glass, which learned potentials quenched from the melt and DFT then relaxed. One cell's values scatter about the glass's. Springs kept the hot anions from pairing. So fast a quench leaves more disorder than a real glass has, and the composition may really crystallise or unmix. VASP then calculated the cells in r²SCAN+rVV10 at one k-point, without spin. A learned potential proposes how the ions follow a strain or a field, and directions in which it slides are pinned. That can leave one cell's modulus a fifth too high. The moduli are Voigt's averages, an upper bound. Neighbours are counted within 1.32 times the cation's usual distance to its three nearest anions, and their means are over the cations. The mean bond length averages each kind of bond's median. The formation energy is from the elements' crystals and molecules, with no correction. The electrons' responses are plain r²SCAN's. The spectrum is of independent electrons on a finer mesh, with the empty bands raised by HSE06's shift. Tauc's line is fitted where α is 30,000 to 200,000 per cm, and no gap is given where it ends well below the cells' lowest transitions. The index is at 633 nm, from ε∞ in a finite field, with that spectrum's dispersion.", "check_against_measurements": {"summary": "Against measurements on dense films and bulk glasses of oxides and oxynitrides, this method's mean error, and its root-mean-square error in a change, were: density 1% low and 5% (45 cases); Young's modulus 18% low and 21% (29 cases); index 1% high and 3% (34 cases); dielectric constant κ 3% low and 37% (76 cases); Tauc gap 13% low and 23% (31 cases, and 1 with no value). Over amorphous materials of all sorts, they were 1% high and 2% for 50 bond lengths, and 1% high and 13% for 53 coordination numbers. No formation energy or thermal conductivity was compared.", "properties": {"density": {"bar": "met", "least_change_taken_as_resolved": "12%"}, "Young's modulus": {"bar": "missed, with an error in a change of 21% (23% among films), against a bar of 11% and 64% for predicting no change", "least_change_taken_as_resolved": "26%"}, "refractive index": {"bar": "missed, with an error in a change of 4.1% among films, against a bar of 3.5% and 19% for predicting no change", "least_change_taken_as_resolved": "7%"}, "dielectric constant κ": {"bar": "missed, with an error in a change of 37% (45% among films), against a bar of 15% and 90% for predicting no change", "least_change_taken_as_resolved": "57%"}, "Tauc gap": {"bar": "missed, with an error in a change of 23%, against a bar of 9% and 39% for predicting no change", "least_change_taken_as_resolved": "26%"}, "mean bond length": {"bar": "missed, with an error in a change of 2.7% among films, against a bar of 2% and 22% for predicting no change", "least_change_taken_as_resolved": "4%"}, "mean coordination number": {"bar": "missed, with an error in a change of 13% (15% among films), against a bar of 10% and 69% for predicting no change", "least_change_taken_as_resolved": "17%"}}}, "atoms_in_the_cell": {"Al": 4, "O": 66, "P": 4, "Si": 22, "Y": 4}, "density_g_per_cm3": 2.785, "youngs_modulus_gpa": 79.177, "mean_coordination": 4.294, "mean_bond_length_angstrom": 1.756, "formation_energy_ev_per_atom": -3.031, "static_dielectric_constant": 5.596, "refractive_index": 1.565, "tauc_gap_ev": 6.823, "bulk_modulus_gpa": 55.228, "shear_modulus_gpa": 31.393, "electronic_dielectric_constant": 2.418, "hse06_gap_between_levels_at_gamma_ev": 6.232, "failures": [], "structure_from_the_learned_potential": {"cubic_cell_side_angstrom": 11.052, "positions_angstrom": {"Al": [[10.19, 10.54, 9.271], [10.023, 9.039, 1.924], [8.082, 5.581, 10.788], [1.35, 1.292, 6.397]], "O": [[8.762, 4.695, 1.082], [4.358, 10.323, 0.222], [2.261, 5.229, 1.031], [3.902, 1.354, 3.719], [8.79, 7.022, 7.079], [1.926, 0.291, 7.677], [6.64, 2.229, 2.56], [10.991, 5.511, 0.1], [8.8, 2.464, 6.88], [4.413, 3.843, 1.279], [10.683, 7.667, 2.815], [4.282, 6.004, 2.416], [6.918, 4.356, 7.003], [7.769, 7.259, 0.165], [1.788, 5.238, 6.138], [7.088, 6.644, 2.515], [4.236, 5.928, 10.904], [7.756, 3.902, 3.99], [9.53, 2.462, 9.36], [1.978, 8.778, 7.013], [0.134, 1.943, 3.098], [1.849, 11.0, 2.923], [10.735, 2.947, 0.537], [6.117, 10.283, 9.365], [10.553, 0.462, 10.625], [4.333, 5.062, 6.717], [8.569, 9.811, 9.253], [6.602, 2.13, 5.545], [10.776, 6.517, 5.032], [8.042, 8.894, 5.426], [8.72, 5.411, 9.222], [2.167, 3.505, 3.641], [10.538, 8.78, 0.252], [8.479, 1.138, 4.118], [10.977, 4.512, 2.562], [4.606, 3.828, 4.269], [2.746, 2.346, 5.874], [10.513, 7.302, 8.997], [6.517, 2.18, 8.297], [10.356, 10.415, 2.955], [10.963, 3.833, 5.012], [4.37, 10.029, 2.785], [0.705, 9.51, 9.181], [8.288, 8.829, 2.021], [6.089, 1.987, 10.968], [1.698, 6.414, 3.5], [1.631, 7.309, 10.482], [6.531, 4.791, 10.935], [3.652, 7.758, 5.22], [0.338, 0.447, 5.171], [6.558, 10.966, 1.472], [10.509, 5.177, 7.309], [10.127, 0.408, 7.752], [7.468, 10.929, 7.282], [5.918, 8.475, 1.317], [1.111, 8.569, 4.612], [6.883, 8.574, 7.831], [3.441, 9.67, 8.986], [4.67, 3.688, 9.382], [1.925, 4.859, 9.421], [6.348, 6.744, 6.152], [4.322, 1.101, 9.297], [0.47, 2.526, 7.386], [8.488, 1.6, 0.695], [5.713, 6.005, 8.689], [3.048, 10.304, 5.093]], "P": [[3.794, 5.206, 1.215], [0.555, 7.265, 3.932], [7.309, 7.767, 1.541], [7.295, 9.944, 8.396]], "Si": [[1.487, 5.685, 10.691], [4.534, 10.595, 9.706], [5.306, 5.118, 9.964], [2.527, 8.804, 5.485], [0.289, 8.114, 10.106], [0.532, 3.427, 3.567], [3.31, 10.919, 3.609], [0.39, 0.397, 3.502], [7.446, 2.347, 4.105], [10.336, 4.409, 1.103], [10.029, 2.067, 7.874], [5.465, 2.244, 9.512], [5.304, 9.966, 1.479], [3.437, 2.743, 4.39], [9.82, 1.855, 10.86], [7.183, 2.772, 6.923], [9.608, 6.211, 8.189], [6.967, 1.433, 1.165], [0.198, 5.174, 5.88], [2.05, 9.861, 8.186], [5.818, 5.533, 7.112], [7.536, 7.821, 6.477]], "Y": [[6.355, 4.569, 2.51], [2.655, 3.966, 7.672], [8.996, 10.831, 5.605], [3.471, 5.76, 4.618]]}}, "structure_relaxed_by_dft": {"cubic_cell_side_angstrom": 11.047, "positions_angstrom": {"Al": [[10.175, 10.524, 9.277], [10.02, 9.036, 1.915], [8.077, 5.574, 10.788], [1.354, 1.294, 6.387]], "O": [[8.757, 4.694, 1.091], [4.346, 10.316, 0.222], [2.268, 5.224, 1.028], [3.907, 1.35, 3.715], [8.779, 7.019, 7.088], [1.916, 0.294, 7.671], [6.644, 2.232, 2.561], [10.989, 5.516, 0.103], [8.794, 2.455, 6.877], [4.408, 3.845, 1.297], [10.683, 7.672, 2.811], [4.274, 6.015, 2.418], [6.914, 4.352, 6.99], [7.769, 7.252, 0.159], [1.786, 5.237, 6.13], [7.09, 6.649, 2.503], [4.24, 5.928, 10.909], [7.753, 3.9, 4.002], [9.518, 2.452, 9.358], [1.954, 8.774, 7.009], [0.141, 1.946, 3.082], [1.852, 10.994, 2.915], [10.732, 2.951, 0.533], [6.105, 10.278, 9.357], [10.549, 0.455, 10.628], [4.327, 5.053, 6.718], [8.55, 9.807, 9.261], [6.594, 2.116, 5.544], [10.77, 6.513, 5.018], [8.048, 8.894, 5.431], [8.726, 5.398, 9.228], [2.177, 3.51, 3.641], [10.534, 8.778, 0.244], [8.486, 1.139, 4.116], [10.981, 4.516, 2.56], [4.621, 3.829, 4.27], [2.747, 2.347, 5.866], [10.522, 7.296, 8.983], [6.508, 2.182, 8.297], [10.357, 10.416, 2.93], [10.957, 3.824, 5.008], [4.366, 10.006, 2.789], [0.7, 9.506, 9.174], [8.288, 8.826, 2.005], [6.085, 1.989, 10.964], [1.699, 6.412, 3.497], [1.642, 7.311, 10.476], [6.53, 4.785, 10.934], [3.649, 7.753, 5.229], [0.346, 0.458, 5.159], [6.548, 10.961, 1.477], [10.501, 5.173, 7.302], [10.117, 0.394, 7.754], [7.458, 10.927, 7.289], [5.924, 8.472, 1.295], [1.108, 8.563, 4.608], [6.876, 8.571, 7.829], [3.437, 9.656, 8.971], [4.661, 3.691, 9.384], [1.926, 4.854, 9.419], [6.341, 6.742, 6.147], [4.309, 1.102, 9.291], [0.465, 2.521, 7.379], [8.485, 1.601, 0.7], [5.716, 6.004, 8.685], [3.041, 10.304, 5.097]], "P": [[3.797, 5.209, 1.223], [0.556, 7.263, 3.924], [7.308, 7.77, 1.528], [7.283, 9.938, 8.397]], "Si": [[1.49, 5.687, 10.688], [4.521, 10.588, 9.699], [5.306, 5.119, 9.963], [2.52, 8.803, 5.486], [0.297, 8.11, 10.097], [0.54, 3.427, 3.562], [3.311, 10.908, 3.608], [0.391, 0.4, 3.489], [7.442, 2.34, 4.106], [10.333, 4.412, 1.104], [10.022, 2.055, 7.872], [5.454, 2.243, 9.511], [5.296, 9.956, 1.477], [3.45, 2.742, 4.386], [9.817, 1.851, 10.86], [7.176, 2.765, 6.921], [9.604, 6.205, 8.189], [6.961, 1.434, 1.167], [0.193, 5.169, 5.873], [2.041, 9.859, 8.181], [5.813, 5.53, 7.107], [7.53, 7.816, 6.474]], "Y": [[6.367, 4.577, 2.523], [2.651, 3.966, 7.672], [8.985, 10.828, 5.615], [3.475, 5.76, 4.615]]}}, "run_times": ["melt and quench on the learned potential PET-MAD-S 1.6, 6 runs (98 to 104 atoms): 3,585 to 5,702 s each on 4 vCPUs (AMD EPYC, Intel Xeon).", "r²SCAN+rVV10 relaxation in VASP, 6 runs (98 to 104 atoms): 243 to 641 s each on 16 vCPUs (AMD EPYC, Intel Xeon).", "r²SCAN response to a field in VASP, 4 runs (100 to 104 atoms): 834 to 1,416 s each on 16 vCPUs (AMD EPYC, Intel Xeon).", "r²SCAN+rVV10 force constants in VASP, 4 runs (100 to 104 atoms): 416 to 801 s each on 16 vCPUs (AMD EPYC, Intel Xeon).", "r²SCAN+rVV10 elastic constants in VASP, 5 runs (98 to 104 atoms): 675 to 1,684 s each on 16 vCPUs (AMD EPYC, Intel Xeon).", "HSE06 levels in VASP, 4 runs (100 to 104 atoms): 197 to 230 s each on 16 vCPUs (AMD EPYC).", "r²SCAN optical spectrum in VASP, 4 runs (100 to 104 atoms): 463 to 873 s each on 16 vCPUs (AMD EPYC).", "r²SCAN response to a field in VASP (again, by damped steps, as the Born charges had missed their sum rule) (103 atoms): 3,661 s on 16 vCPUs (AMD EPYC).", "r²SCAN+rVV10 elastic constants in VASP, with no result: 1,055 s on 16 vCPUs (AMD EPYC)."]}